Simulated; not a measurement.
{"formula": "FrMn4O8", "space_group": "C2/m", "property": "refractive index and optical absorption", "method": {"name": "r²SCAN+U by independent particles, moved to HSE06's gap, without excitons, local fields, phonons or spin–orbit coupling", "program": "dft", "known_error": "We have no test on magnets, and in our tests on 54 other crystals with direct gaps over 1.2 eV, it missed the refractive index measured below the gap by 3% on average."}, "notes": ["Spin–orbit coupling, which is left out, may change the gap and this spectrum.", "HSE06 can hold up moments and open a false gap in a compound that is really a metal, as many with one d electron or a mixed valence are.", "The onsets share the error of HSE06's gap. In our tests on 44 magnetic insulators of 3d metals, HSE06 missed the measured gap, mostly an edge of absorption, by 0.7 eV on average, and was usually too wide.", "Coordinates of k are in the reciprocal axes of the conventional cell.", "The remaining notes are on the crystal's structure and ground state.", "Nearly all the compounds of Fr from which the hull is built are copies of like elements' compounds, so a missing competing phase is likelier than usual.", "In our tests on oxides, the gap in r²SCAN with a U missed measured ones by 0.5 eV on average, and was about as often too wide as too narrow.", "r²SCAN+U can choose the wrong magnetic order, or give one to a crystal that really has none."], "caution": "Some of these results are doubtful; see the notes after them.", "structure": {"cell": {"a": 9.902, "b": 5.846, "c": 8.167, "beta": 114.57}, "sites": [["Fr", "2a", 0, 0, 0], ["Mn", "2c", 0, 0, 0.5], ["Mn", "2d", 0, 0.5, 0.5], ["Mn", "4f", 0.25, 0.25, 0.5], ["O", "4i", 0.2135, 0, 0.632], ["O", "4i", 0.2894, 0, 0.3734], ["O", "8j", 0.0426, 0.2338, 0.3671]], "relaxed_in": "r²SCAN+U (U = 1.7 eV on Mn)", "starting_structure": "a guess, made by putting other elements into another crystal's structure, with its cell estimated from like compounds, by learned potentials and a fit to DFT's volumes"}, "values": {"refractive_index_at_long_wavelengths": 2.05, "electronic_permittivity": 4.21, "refractive_index_at_589_nm": 2.21, "refractive_index_at_589_nm_by_polarisation": {"nearly perpendicular to the ab plane": 1.85, "along b": 2.27, "at 3° from a": 2.47}, "birefringence_at_long_wavelengths": 0.417, "birefringence_at_589_nm": 0.613, "abbe_number": null, "onset_of_direct_absorption_at_1_per_μm_eV": 2.28, "onset_above_band_gap_eV": 0.9, "onset_of_direct_absorption_at_10_per_μm_eV": 2.99, "direct_absorption_at_589_nm_per_μm": 0.098, "efficiency_of_an_ideal_solar_cell_0.5_μm_thick_by_direct_absorption_percent": 10.0}, "ground_state": {"method": "r²SCAN+U", "program": "dft", "energy_above_hull_meV_per_atom": 6, "magnetic_order": "ferrimagnetic", "kind_of_order_is_decided_in_this_method": false}, "notes_on_the_results": {"notes": ["Every transition is moved up by 1.24 eV, which makes the least direct gap 1.77 eV, as in HSE06. The band gap in HSE06 is 1.38 eV, and without a phonon or the flip of a spin nothing is absorbed between the two.", "The transition across r²SCAN+U's least direct gap, at the zone-boundary point k = (1, 0, 0), is forbidden or nearly so: its Kane energy 2|p|²/m is under 0.01 eV. The first transition at that point whose mean Kane energy is 1 eV or more lies 2.31 eV higher.", "Direct absorption that is under 1 per μm, but can still matter in a thick piece, begins at the least direct gap of 1.77 eV.", "Some polarisation reaches 1 per μm at 2.21 eV, and at 4.29 eV all of them do, a spread of 2.08 eV. The first polarisation lies along a and the last at 37° from c, 78° apart. In between, the strongest absorption falls back to 0.53 per μm, at 3.80 eV.", "Up to 9 eV, the mean ε₂, smoothed by 0.1 eV, has 5 peaks, of which the lowest in energy and the most prominent are 1.2 at 3.0 eV, 4.9 at 5.3 eV, 4.6 at 5.9 eV and 5.2 at 6.9 eV.", "Light of 589 nm lies above the direct gap, so the index there is the real part of a complex one, which we haven't tested and which can change fast with the wavelength. The mean index rises by 0.1694 from 656 to 486 nm, for an Abbe number of 7.2, which doesn't count, since the crystal absorbs at or near those wavelengths.", "Sunlight (AM1.5G) offers 33.5 mA/cm² above the band gap of 1.38 eV, of which a film 500 nm thick on a mirror, with no reflection at its front, absorbs 10.3 by direct transitions. With only the radiative loss of a perfect absorber with that gap, a film's efficiency would be 10.0%. That is as uncertain as the absorption near the edge.", "The shift exceeds the gap that it corrects, so the strength of the absorption near the edge is uncertain. Where that absorption is strong, the index is uncertain too, even at long wavelengths. In a magnet one shift for all transitions is crude, and those within an ion's own shell, which colour many such crystals, are missing.", "The remaining notes are on the crystal's structure and ground state.", "The magnetic order is undecided, since the lowest states are too close to rank with confidence."]}, "run_times": {"this_property": ["HSE06 single point with band energies (13 atoms, 45 k-points, bands at 9 k-points, spin-polarised): 55 s on 32 vCPUs (Intel Xeon).", "r²SCAN+U single point with independent-particle optics, 2 runs (13 atoms, 192 k-points, spin-polarised): 50 s (1 k-point for the optics, 38 empty bands) and 9.1 min (65 empty bands, k·p interpolation between the k-points) on 16 vCPUs (Intel Xeon).", "Together these used 3.1 vCPU-hours."]}}